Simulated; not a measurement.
{"formula": "Fe2BP3O12", "space_group": "P6_3/m", "property": "relaxed structure and ground state", "method": {"name": "HSEsol", "program": "dft", "in_general": "The crystal is relaxed with density functional theory in a plane-wave PAW code, using HSEsol, a hybrid of PBEsol with a quarter of exact exchange at short range, with spin. DFT starts from a learned potential's guess (PET-MAD or PET-OMat) where that lies near the starting structure, and from the starting structure too where the guess goes far. A few collinear magnetic orders are tried wherever a moment survives, and the relaxation keeps the starting symmetry unless such an order lowers it. All this is at 0 K, for perfectly ordered crystals, without zero-point energy, spin–orbit coupling, a Hubbard U or long-range dispersion forces. Here r²SCAN relaxes each crystal first and searches its magnetic orders. HSEsol then relaxes it again on a coarser k-mesh, and its energy is corrected to the usual mesh by the change that r²SCAN shows between the two. In HSE06, where we tested it, that leaves an error of about 2 meV per atom in an insulator, and up to 20 in a metal. Where both functionals give a crystal no moments and a gap of over 0.15 eV, and r²SCAN shows that the coarser mesh displaces its structure, that is corrected in the same way.", "caveats": ["HSEsol keeps HSE06's screening length, which HSE06's authors chose partly by its agreement with 13 solids' measured band gaps, and this crystal may have been among them."]}, "structure": {"cell": {"a": 8.02, "c": 7.379}, "sites": [["Fe", "4f", "1/3", "2/3", 0.0481], ["B", "2a", 0, 0, 0.25], ["P", "6h", 0.361, 0.0442, 0.25], ["O", "6h", 0.0539, 0.1888, 0.25], ["O", "6h", 0.1283, 0.5215, 0.25], ["O", "12i", 0.1617, 0.7252, 0.5796]], "relaxed_in": "HSEsol", "starting_structure": "a measured one from the Crystallography Open Database", "before_relaxation": {"space_group": "P6_3/m", "cell": {"a": 8.031, "c": 7.409}, "sites": [["Fe", "4f", "1/3", "2/3", 0.0481], ["B", "2a", 0, 0, 0.25], ["P", "6h", 0.3604, 0.045, 0.25], ["O", "6h", 0.0571, 0.1904, 0.25], ["O", "6h", 0.1263, 0.5214, 0.25], ["O", "12i", 0.1624, 0.7282, 0.5797]]}}, "values": {"volume_Å3_per_atom": 11.42, "density_g_per_cm3": 3.29, "formation_energy_eV_per_atom": -2.288, "band_gap_eV": 4.15, "least_direct_gap_eV": 4.19, "magnetic_order": "antiferromagnetic", "net_spin_moment_μB_per_formula_unit": 0.0, "largest_atomic_spin_moment_μB": 4.02}, "measured": ["Measured at an unlisted temperature: a = 8.031 Å and c = 7.409 Å (Zhang et al., Journal of Solid State Chemistry, 2010; COD 1563586). The relaxed volume is 0.7% smaller. In the measured cell, the relaxed fractional coordinates put every atom within 0.03 Å of its measured place."], "notes_on_the_results": {"notes": ["Relaxed Fe₂BP₃O₁₂: space group P6_3/m, 36 atoms in the primitive cell, 11.42 Å³ per atom, 3.29 g/cm³", "Neighbours: Fe has 6 O (3 at 1.91 and 3 at 2.09 Å) [FeO₆ octahedron, angles 75 to 98°]. B has 3 O at 1.35 Å. P has 4 O (2 at 1.51, 1 at 1.53 and 1 at 1.57 Å). O1 has 1 B at 1.35 Å and 1 P at 1.57 Å (B–O–P 138°). O2 has 1 P at 1.53 Å and 2 Fe at 2.09 Å. O3 has 1 P at 1.51 Å and 1 Fe at 1.91 Å (P–O–Fe 144°). The shortest Fe–Fe distance is 2.98 Å.", "Formation energy: −2.288 eV per atom, from ferromagnetic bcc Fe (space group Im-3m), α-rhombohedral B (space group R-3m), black P (space group Cmce; measured enthalpies usually start from red P or else from white P, which lies higher) and O₂ molecules.", "Magnetism: antiferromagnetic, with no net moment. Spins are opposed in all of the Fe–Fe pairs at 2.98 Å. The spins form alternating (111) layers, 1.8 Å apart. The moments within atomic spheres, whose radii are about 0.4 of each atom's shortest bond and so grow with it, are Fe ±4.02, O3 ±0.08 μB. r²SCAN searched the magnetic orders from 12 collinear starts, and its best with opposed spins was then relaxed in HSEsol, as were parallel spins. In HSEsol it lies 9.6 meV per Fe below them. In r²SCAN itself, the best order with opposed spins lies 19.8 meV per Fe below parallel spins.", "r²SCAN had relaxed the crystal to 11.54 Å³ per atom.", "Band gap (HSEsol): 4.15 eV, indirect, from L to Γ. The least direct gap is 4.19 eV, at A. On this structure r²SCAN's gap is 2.29 eV, and its least direct gap is 2.33 eV."]}, "run_times": {"this_calculation": ["The learned potential PET-OMat, first guess at the structure, which DFT may not use (36 atoms): 12 s on 4 vCPUs (AMD EPYC).", "r²SCAN single point, 6 runs (36 atoms, 3×3×3 k-mesh): from 12 s (light settings) to 34 s (spin-polarised, light settings) on 4 vCPUs, summing to 2.3 min.", "r²SCAN single point, 15 runs (spin-polarised): from 5 s (36 atoms, 3×3×3 k-mesh, light settings) to 38 s (72 atoms, 32 k-points, light settings) on 16 vCPUs, summing to 4.9 min.", "r²SCAN relaxation, 2 runs (36 atoms, 3×3×3 k-mesh, spin-polarised): 10 s (5 steps) and 46 s (7 steps) on 16 vCPUs.", "HSEsol single point, 4 runs (36 atoms, 3×3×3 k-mesh, spin-polarised): 2.7 to 5.5 min each on 16 vCPUs, summing to 15 min.", "PBEsol+U single point, 2 runs (36 atoms, 2×2×2 k-mesh, spin-polarised): 17 s each on 4 vCPUs (AMD EPYC).", "HSEsol relaxation, 2 runs (36 atoms, 3×3×3 k-mesh, spin-polarised): 17 min (9 steps) and 31 min (8 steps) on 16 vCPUs.", "r²SCAN single point with band energies, 2 runs (36 atoms, 5×5×5 k-mesh, spin-polarised): 36 s (bands at 39 k-points) and 72 s (bands at 52 k-points) on 16 vCPUs (Intel Xeon).", "HSEsol single point with band energies (36 atoms, 3×3×3 k-mesh, bands at 2 k-points, spin-polarised): 6.5 min on 16 vCPUs (Intel Xeon).", "Together these used 21 vCPU-hours."]}}